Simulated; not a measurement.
{"material": "amorphous Dy₀.₇Ge₀.₃O₁.₆₅ on 4H-SiC", "family": "amorphous insulators on GaN and silicon carbide", "design": {"channel": "4H-SiC", "host": "Dy", "guest": "Ge", "share": 0.3, "nitrogen": 0}, "what": "one periodic stack of amorphous Dy₀.₇Ge₀.₃O₁.₆₅ and 4H-SiC(0001), with two interfaces", "formula": "Dy26C120Ge11H24O73Si120", "method": "Quenched from the melt with the learned potential PET-MAD, and partly relaxed in r²SCAN (our DFT code) with the channel's inner planes held. The barriers use this stack's line-up, HSE06 edges for the channel, and dielectric-dependent PBE0 edges for the vibrating glass. The channel is two mirrored halves, whose backs are capped with hydrogen and face each other across a gap.", "check_against_measurements": {"summary": "Barriers for holes were compared with 18 photoemission values from three groups, mostly of simple oxides on GaN. A change of insulator within one group's values was 0.63 eV off, against 1.03 eV for predicting no change, but among the metal oxides alone it was hardly better than predicting no change. Barriers for electrons failed the same check (1.6 eV off, no better than no change), and oxynitrides, the interface's own dipole and the other properties are unchecked.", "properties": {"barrier for holes": {"bar": "missed, with an error in a change of 0.63 eV, where 0.5 was allowed and predicting no change gives 1.03", "least_change_taken_as_resolved": "0.65 eV"}}, "failed": {"barrier for electrons": "an error in a change of 1.63 eV, against a bar of 0.50 and 1.60 for predicting no change"}}, "known_limit": "Against 12 measured cases on GaN and SiC, ten of this method's conduction edges were within about 0.8 eV, as often high as low. MgO's was about 3 eV too low, and that of an oxide of Al and Ti 1.5 eV too high. So a change in the barrier for electrons between insulators was no better than predicting none. Where our DFT code holds a lanthanide's 4f shell in the core, it uses pslibrary's PAW files with an added f projector. That projector was set by agreement with VASP, so a repeat in VASP isn't wholly independent.", "caveats": ["The learned potential treated Dy as Y. DFT has Dy with its 4f shell in the core, so the edges leave out any 4f levels.", "By our own rule, a cell is partly crystallised if its cations' strongest Bragg peak is over half a perfect crystal's. Glassy ones have 0.15 to 0.4 of it, and some lie between.", "The hybrid's gaps of these glasses can miss those of real films by about 2 eV either way. Silica's is 9.9 eV against a measured 8.9 (Afanas'ev and Stesmans, 2000), and MgO's barriers on GaN are 2.3 eV for holes and 0.1 for electrons, against a measured 1.2 and 2.8 (Supardan and colleagues, 2019)."], "quench_ps": 13.8, "partly_crystallised": false, "strongest_bragg_peak_of_the_cations": 0.282, "barriers_ev": {"electrons": 0.539, "holes": 2.043}, "r2scan_gap_at_one_k_point_ev": 0.013, "largest_force_left_ev_angstrom": 0.197, "structure_from_learned_potential": {"lattice_angstrom": [[9.228, 5.328, 0.0], [-9.228, 5.328, 0.0], [0.0, 0.0, 45.184]], "sites_fractional": [["Si", 0.9973, 0.4995, 0.6067], ["Si", 0.1651, 0.8348, 0.6071], ["Si", 0.0015, 0.0056, 0.6068], ["Si", 0.1612, 0.3352, 0.6067], ["Si", 0.3301, 0.6699, 0.6071], ["Si", 0.3293, 0.1672, 0.6071], ["Si", 0.4932, 0.4989, 0.6088], ["Si", 0.6653, 0.8407, 0.607], ["Si", 0.496, 0.003, 0.6047], ["Si", 0.6622, 0.3364, 0.6081], ["Si", 0.8332, 0.6738, 0.6087], ["Si", 0.8312, 0.1703, 0.6032], ["C", 0.1634, 0.6675, 0.5927], ["C", 0.3303, 0.0011, 0.5924], ["C", 0.1658, 0.1704, 0.5922], ["C", 0.3307, 0.5025, 0.5932], ["C", 0.4988, 0.8367, 0.5925], ["C", 0.4965, 0.3355, 0.5933], ["C", 0.6633, 0.67, 0.5951], ["C", 0.8319, 0.0018, 0.5921], ["C", 0.6629, 0.1698, 0.5918], ["C", 0.831, 0.5042, 0.5939], ["C", 0.9991, 0.8364, 0.593], ["C", 0.9969, 0.3356, 0.5914], ["Si", 0.1658, 0.6666, 0.5511], ["Si", 0.3325, 0.0001, 0.5507], ["Si", 0.1669, 0.1675, 0.551], ["Si", 0.3331, 0.5001, 0.5514], ["Si", 0.5, 0.8336, 0.5507], ["Si", 0.4992, 0.334, 0.5515], ["Si", 0.666, 0.6671, 0.5519], ["Si", 0.8331, 0.9997, 0.5505], ["Si", 0.6657, 0.1676, 0.5504], ["Si", 0.8329, 0.5011, 0.5517], ["Si", 0.9998, 0.8335, 0.5513], ["Si", 0.9999, 0.3341, 0.5503], ["C", 0.1667, 0.5, 0.537], ["C", 0.3333, 0.8333, 0.537], ["C", 0.1667, 1.0, 0.537], ["C", 0.3333, 0.3333, 0.537], ["C", 0.5, 0.6667, 0.537], ["C", 0.5, 0.1667, 0.537], ["C", 0.6667, 0.5, 0.537], ["C", 0.8333, 0.8333, 0.537], ["C", 0.6667, 1.0, 0.537], ["C", 0.8333, 0.3333, 0.537], ["C", 0.0, 0.6667, 0.537], ["C", 0.0, 0.1667, 0.537], ["Si", 0.1667, 0.5, 0.4951], ["Si", 0.3333, 0.8333, 0.4951], ["Si", 0.1667, 1.0, 0.4951], ["Si", 0.3333, 0.3333, 0.4951], ["Si", 0.5, 0.6667, 0.4951], ["Si", 0.5, 0.1667, 0.4951], ["Si", 0.6667, 0.5, 0.4951], ["Si", 0.8333, 0.8333, 0.4951], ["Si", 0.6667, 1.0, 0.4951], ["Si", 0.8333, 0.3333, 0.4951], ["Si", 0.0, 0.6667, 0.4951], ["Si", 0.0, 0.1667, 0.4951], ["C", 0.1667, 0.6667, 0.4811], ["C", 0.3333, 0.0, 0.4811], ["C", 0.1667, 0.1667, 0.4811], ["C", 0.3333, 0.5, 0.4811], ["C", 0.5, 0.8333, 0.4811], ["C", 0.5, 0.3333, 0.4811], ["C", 0.6667, 0.6667, 0.4811], ["C", 0.8333, 0.0, 0.4811], ["C", 0.6667, 0.1667, 0.4811], ["C", 0.8333, 0.5, 0.4811], ["C", 0.0, 0.8333, 0.4811], ["C", 0.0, 0.3333, 0.4811], ["Si", 0.1667, 0.6667, 0.4393], ["Si", 0.3333, 0.0, 0.4393], ["Si", 0.1667, 0.1667, 0.4393], ["Si", 0.3333, 0.5, 0.4393], ["Si", 0.5, 0.8333, 0.4393], ["Si", 0.5, 0.3333, 0.4393], ["Si", 0.6667, 0.6667, 0.4393], ["Si", 0.8333, 0.0, 0.4393], ["Si", 0.6667, 0.1667, 0.4393], ["Si", 0.8333, 0.5, 0.4393], ["Si", 0.0, 0.8333, 0.4393], ["Si", 0.0, 0.3333, 0.4393], ["C", 1.0, 0.5, 0.4255], ["C", 0.1667, 0.8333, 0.4255], ["C", 0.0, 0.0, 0.4255], ["C", 0.1667, 0.3333, 0.4255], ["C", 0.3333, 0.6667, 0.4255], ["C", 0.3333, 0.1667, 0.4255], ["C", 0.5, 0.5, 0.4255], ["C", 0.6667, 0.8333, 0.4255], ["C", 0.5, 1.0, 0.4255], ["C", 0.6667, 0.3333, 0.4255], ["C", 0.8333, 0.6667, 0.4255], ["C", 0.8333, 0.1667, 0.4255], ["Si", 1.0, 0.5, 0.3836], ["Si", 0.1667, 0.8333, 0.3836], ["Si", 0.0, 0.0, 0.3836], ["Si", 0.1667, 0.3333, 0.3836], ["Si", 0.3333, 0.6667, 0.3836], ["Si", 0.3333, 0.1667, 0.3836], ["Si", 0.5, 0.5, 0.3836], ["Si", 0.6667, 0.8333, 0.3836], ["Si", 0.5, 1.0, 0.3836], ["Si", 0.6667, 0.3333, 0.3836], ["Si", 0.8333, 0.6667, 0.3836], ["Si", 0.8333, 0.1667, 0.3836], ["C", 0.1667, 0.6667, 0.3696], ["C", 0.3333, 0.0, 0.3696], ["C", 0.1667, 0.1667, 0.3696], ["C", 0.3333, 0.5, 0.3696], ["C", 0.5, 0.8333, 0.3696], ["C", 0.5, 0.3333, 0.3696], ["C", 0.6667, 0.6667, 0.3696], ["C", 0.8333, 0.0, 0.3696], ["C", 0.6667, 0.1667, 0.3696], ["C", 0.8333, 0.5, 0.3696], ["C", 0.0, 0.8333, 0.3696], ["C", 0.0, 0.3333, 0.3696], ["H", 0.1667, 0.6667, 0.346], ["H", 0.3333, 0.0, 0.346], ["H", 0.1667, 0.1667, 0.346], ["H", 0.3333, 0.5, 0.346], ["H", 0.5, 0.8333, 0.346], ["H", 0.5, 0.3333, 0.346], ["H", 0.6667, 0.6667, 0.346], ["H", 0.8333, 0.0, 0.346], ["H", 0.6667, 0.1667, 0.346], ["H", 0.8333, 0.5, 0.346], ["H", 0.0, 0.8333, 0.346], ["H", 0.0, 0.3333, 0.346], ["Si", 0.0032, 0.5036, 0.0003], ["Si", 0.1735, 0.8366, 0.9986], ["Si", 0.0035, 0.0027, 0.0005], ["Si", 0.1693, 0.3349, 0.9997], ["Si", 0.3423, 0.6722, 0.0007], ["Si", 0.3345, 0.168, 0.9994], ["Si", 0.5045, 0.5012, 0.9986], ["Si", 0.6695, 0.8359, 0.9985], ["Si", 0.507, 0.9988, 0.9993], ["Si", 0.6676, 0.3332, 0.998], ["Si", 0.8415, 0.6721, 0.9974], ["Si", 0.8408, 0.1702, 0.9985], ["C", 0.172, 0.6693, 0.0139], ["C", 0.3401, 0.0023, 0.0134], ["C", 0.1697, 0.1698, 0.0145], ["C", 0.3373, 0.5014, 0.0133], ["C", 0.5062, 0.836, 0.0149], ["C", 0.5027, 0.3349, 0.0134], ["C", 0.6716, 0.6695, 0.0123], ["C", 0.8348, 0.0018, 0.0136], ["C", 0.6719, 0.1683, 0.0127], ["C", 0.8341, 0.5016, 0.0131], ["C", 0.0054, 0.8355, 0.0137], ["C", 0.0034, 0.3359, 0.014], ["Si", 0.1675, 0.6674, 0.0554], ["Si", 0.3345, 0.0002, 0.0551], ["Si", 0.1673, 0.1673, 0.0556], ["Si", 0.334, 0.4999, 0.0553], ["Si", 0.5013, 0.8341, 0.0559], ["Si", 0.5007, 0.3338, 0.0551], ["Si", 0.6679, 0.6673, 0.0546], ["Si", 0.833, 0.0002, 0.0552], ["Si", 0.6677, 0.1671, 0.0549], ["Si", 0.833, 0.5004, 0.0549], ["Si", 0.0008, 0.8332, 0.0551], ["Si", 0.0003, 0.3334, 0.0555], ["C", 0.1667, 0.5, 0.0695], ["C", 0.3333, 0.8333, 0.0695], ["C", 0.1667, 1.0, 0.0695], ["C", 0.3333, 0.3333, 0.0695], ["C", 0.5, 0.6667, 0.0695], ["C", 0.5, 0.1667, 0.0695], ["C", 0.6667, 0.5, 0.0695], ["C", 0.8333, 0.8333, 0.0695], ["C", 0.6667, 1.0, 0.0695], ["C", 0.8333, 0.3333, 0.0695], ["C", 0.0, 0.6667, 0.0695], ["C", 0.0, 0.1667, 0.0695], ["Si", 0.1667, 0.5, 0.1114], ["Si", 0.3333, 0.8333, 0.1114], ["Si", 0.1667, 1.0, 0.1114], ["Si", 0.3333, 0.3333, 0.1114], ["Si", 0.5, 0.6667, 0.1114], ["Si", 0.5, 0.1667, 0.1114], ["Si", 0.6667, 0.5, 0.1114], ["Si", 0.8333, 0.8333, 0.1114], ["Si", 0.6667, 1.0, 0.1114], ["Si", 0.8333, 0.3333, 0.1114], ["Si", 0.0, 0.6667, 0.1114], ["Si", 0.0, 0.1667, 0.1114], ["C", 0.1667, 0.6667, 0.1254], ["C", 0.3333, 0.0, 0.1254], ["C", 0.1667, 0.1667, 0.1254], ["C", 0.3333, 0.5, 0.1254], ["C", 0.5, 0.8333, 0.1254], ["C", 0.5, 0.3333, 0.1254], ["C", 0.6667, 0.6667, 0.1254], ["C", 0.8333, 0.0, 0.1254], ["C", 0.6667, 0.1667, 0.1254], ["C", 0.8333, 0.5, 0.1254], ["C", 0.0, 0.8333, 0.1254], ["C", 0.0, 0.3333, 0.1254], ["Si", 0.1667, 0.6667, 0.1672], ["Si", 0.3333, 0.0, 0.1672], ["Si", 0.1667, 0.1667, 0.1672], ["Si", 0.3333, 0.5, 0.1672], ["Si", 0.5, 0.8333, 0.1672], ["Si", 0.5, 0.3333, 0.1672], ["Si", 0.6667, 0.6667, 0.1672], ["Si", 0.8333, 0.0, 0.1672], ["Si", 0.6667, 0.1667, 0.1672], ["Si", 0.8333, 0.5, 0.1672], ["Si", 0.0, 0.8333, 0.1672], ["Si", 0.0, 0.3333, 0.1672], ["C", 1.0, 0.5, 0.181], ["C", 0.1667, 0.8333, 0.181], ["C", 0.0, 0.0, 0.181], ["C", 0.1667, 0.3333, 0.181], ["C", 0.3333, 0.6667, 0.181], ["C", 0.3333, 0.1667, 0.181], ["C", 0.5, 0.5, 0.181], ["C", 0.6667, 0.8333, 0.181], ["C", 0.5, 1.0, 0.181], ["C", 0.6667, 0.3333, 0.181], ["C", 0.8333, 0.6667, 0.181], ["C", 0.8333, 0.1667, 0.181], ["Si", 1.0, 0.5, 0.2229], ["Si", 0.1667, 0.8333, 0.2229], ["Si", 0.0, 0.0, 0.2229], ["Si", 0.1667, 0.3333, 0.2229], ["Si", 0.3333, 0.6667, 0.2229], ["Si", 0.3333, 0.1667, 0.2229], ["Si", 0.5, 0.5, 0.2229], ["Si", 0.6667, 0.8333, 0.2229], ["Si", 0.5, 1.0, 0.2229], ["Si", 0.6667, 0.3333, 0.2229], ["Si", 0.8333, 0.6667, 0.2229], ["Si", 0.8333, 0.1667, 0.2229], ["C", 0.1667, 0.6667, 0.2369], ["C", 0.3333, 0.0, 0.2369], ["C", 0.1667, 0.1667, 0.2369], ["C", 0.3333, 0.5, 0.2369], ["C", 0.5, 0.8333, 0.2369], ["C", 0.5, 0.3333, 0.2369], ["C", 0.6667, 0.6667, 0.2369], ["C", 0.8333, 0.0, 0.2369], ["C", 0.6667, 0.1667, 0.2369], ["C", 0.8333, 0.5, 0.2369], ["C", 0.0, 0.8333, 0.2369], ["C", 0.0, 0.3333, 0.2369], ["H", 0.1667, 0.6667, 0.2605], ["H", 0.3333, 0.0, 0.2605], ["H", 0.1667, 0.1667, 0.2605], ["H", 0.3333, 0.5, 0.2605], ["H", 0.5, 0.8333, 0.2605], ["H", 0.5, 0.3333, 0.2605], ["H", 0.6667, 0.6667, 0.2605], ["H", 0.8333, 0.0, 0.2605], ["H", 0.6667, 0.1667, 0.2605], ["H", 0.8333, 0.5, 0.2605], ["H", 0.0, 0.8333, 0.2605], ["H", 0.0, 0.3333, 0.2605], ["Dy", 0.6678, 0.9069, 0.8029], ["O", 0.8418, 0.6911, 0.6451], ["O", 0.0445, 0.41, 0.8145], ["O", 0.17, 0.8327, 0.6432], ["O", 0.1139, 0.7626, 0.8203], ["Dy", 0.9962, 0.6527, 0.6707], ["Dy", 0.3183, 0.9778, 0.8052], ["O", 0.8561, 0.6796, 0.9614], ["O", 0.3246, 0.2871, 0.8351], ["O", 0.6028, 0.2536, 0.8986], ["O", 0.5199, 0.991, 0.9627], ["O", 0.6685, 0.5413, 0.9094], ["Ge", 0.4676, 0.2972, 0.8137], ["O", 0.3104, 0.466, 0.7846], ["O", 0.139, 0.7025, 0.7074], ["O", 0.1151, 0.9719, 0.6958], ["Ge", 0.6626, 0.0274, 0.6582], ["O", 0.7946, 0.2429, 0.8438], ["O", 0.8282, 0.8673, 0.823], ["O", 0.1887, 0.9014, 0.7602], ["O", 0.1321, 0.0274, 0.8031], ["O", 0.8761, 0.1376, 0.7926], ["O", 0.6556, 0.334, 0.6436], ["Ge", 0.4779, 0.8768, 0.745], ["O", 0.1163, 0.2094, 0.753], ["Dy", 0.8797, 0.8935, 0.6814], ["O", 0.6255, 0.5134, 0.7341], ["O", 0.0382, 0.1957, 0.8545], ["O", 0.1648, 0.3378, 0.9633], ["O", 0.9338, 0.6657, 0.7553], ["O", 0.2541, 0.428, 0.6983], ["Dy", 0.0449, 0.8938, 0.932], ["Dy", 0.4541, 0.7587, 0.8721], ["Dy", 0.9204, 0.3126, 0.6803], ["O", 0.8115, 0.8642, 0.7311], ["Dy", 0.1239, 0.2239, 0.8077], ["O", 0.3894, 0.2215, 0.7003], ["Ge", 0.8569, 0.2824, 0.8074], ["O", 0.2649, 0.0254, 0.9019], ["O", 0.4115, 0.8464, 0.7829], ["Dy", 0.0017, 0.3963, 0.8685], ["O", 0.5003, 0.0054, 0.6424], ["Dy", 0.7907, 0.444, 0.744], ["O", 0.6543, 0.995, 0.7561], ["O", 0.33, 0.1648, 0.964], ["Dy", 0.8346, 0.4955, 0.932], ["O", 0.6606, 0.8375, 0.9623], ["O", 0.5074, 0.1711, 0.8281], ["Dy", 0.1829, 0.4401, 0.7418], ["Dy", 0.596, 0.425, 0.6812], ["Dy", 0.2568, 0.1189, 0.7421], ["O", 0.6616, 0.3256, 0.962], ["Dy", 0.9612, 0.8115, 0.7979], ["O", 0.5864, 0.4814, 0.8057], ["Dy", 0.8741, 0.1053, 0.7393], ["O", 0.1637, 0.6158, 0.7634], ["O", 0.9615, 0.1279, 0.6929], ["O", 0.4774, 0.7199, 0.727], ["O", 0.0307, 0.3822, 0.9161], ["Dy", 0.4212, 0.6211, 0.6776], ["O", 0.9462, 0.3409, 0.7297], ["Dy", 0.3203, 0.993, 0.6788], ["Ge", 0.1164, 0.7294, 0.7445], ["Dy", 0.4496, 0.1172, 0.9338], ["O", 0.0052, 0.5102, 0.9646], ["Dy", 0.1909, 0.6324, 0.9337], ["O", 0.32, 0.1532, 0.6428], ["O", 0.3835, 0.8384, 0.9141], ["O", 0.9963, 0.4899, 0.643], ["O", 0.8535, 0.4788, 0.8808], ["O", 0.3642, 0.6903, 0.9651], ["Ge", 0.6466, 0.692, 0.7323], ["O", 0.6183, 0.7072, 0.7736], ["O", 0.4809, 0.6622, 0.915], ["O", 0.2046, 0.61, 0.8642], ["O", 0.1818, 0.8386, 0.9628], ["O", 0.1441, 0.3328, 0.642], ["O", 0.8179, 0.1672, 0.6397], ["O", 0.4645, 0.6715, 0.8248], ["Ge", 0.5021, 0.5133, 0.9245], ["O", 0.0209, 0.1183, 0.9133], ["Ge", 0.4894, 0.5695, 0.7972], ["O", 0.0026, 0.0141, 0.6422], ["Dy", 0.2157, 0.185, 0.8819], ["O", 0.6687, 0.8689, 0.6452], ["O", 0.8159, 0.4587, 0.6943], ["Dy", 0.1855, 0.2086, 0.6743], ["O", 0.8579, 0.1796, 0.962], ["O", 0.6527, 0.9463, 0.9045], ["O", 0.6464, 0.9416, 0.8485], ["O", 0.0487, 0.6956, 0.9134], ["Dy", 0.8581, 0.9796, 0.8699], ["Dy", 0.1515, 0.8094, 0.8724], ["O", 0.4048, 0.9432, 0.7195], ["Ge", 0.6633, 0.4267, 0.8749], ["O", 0.3661, 0.3656, 0.9065], ["Dy", 0.5838, 0.0955, 0.8649], ["O", 0.3379, 0.6846, 0.6425], ["O", 0.4033, 0.2071, 0.779], ["O", 0.4853, 0.4944, 0.6453], ["O", 0.0027, 0.0099, 0.9654], ["O", 0.6468, 0.6743, 0.6911], ["O", 0.6977, 0.0975, 0.6929], ["Dy", 0.23, 0.6362, 0.8121], ["O", 0.0046, 0.9012, 0.879], ["Ge", 0.5381, 0.8499, 0.9364], ["Ge", 0.0142, 0.2369, 0.9394], ["O", 0.5054, 0.4989, 0.9628], ["O", 0.7655, 0.3383, 0.7852], ["O", 0.3723, 0.9003, 0.8492]]}, "structure_after_r2scan": {"lattice_angstrom": [[9.228, 5.328, 0.0], [-9.228, 5.328, 0.0], [0.0, 0.0, 45.184]], "sites_fractional": [["Si", 0.999, 0.4989, 0.6077], ["Si", 0.1666, 0.8322, 0.6072], ["Si", 0.9993, 0.0008, 0.6069], ["Si", 0.1657, 0.3358, 0.6062], ["Si", 0.3314, 0.6689, 0.6071], ["Si", 0.3297, 0.1651, 0.6076], ["Si", 0.4924, 0.4969, 0.6077], ["Si", 0.6661, 0.8398, 0.607], ["Si", 0.4973, 0.0013, 0.6052], ["Si", 0.6621, 0.3325, 0.6075], ["Si", 0.8313, 0.6664, 0.6091], ["Si", 0.8331, 0.1698, 0.6042], ["C", 0.1642, 0.6657, 0.5929], ["C", 0.3312, 0.9996, 0.5928], ["C", 0.1651, 0.1672, 0.5928], ["C", 0.3318, 0.5024, 0.5925], ["C", 0.4992, 0.8352, 0.5928], ["C", 0.4961, 0.3328, 0.5931], ["C", 0.6643, 0.6685, 0.5954], ["C", 0.8327, 0.0013, 0.5924], ["C", 0.6643, 0.1673, 0.5921], ["C", 0.8314, 0.5007, 0.594], ["C", 0.9979, 0.8319, 0.5939], ["C", 0.9987, 0.3347, 0.5923], ["Si", 0.166, 0.6662, 0.5512], ["Si", 0.333, 0.0, 0.551], ["Si", 0.1668, 0.1669, 0.5511], ["Si", 0.3332, 0.5004, 0.551], ["Si", 0.5, 0.8335, 0.5509], ["Si", 0.499, 0.3332, 0.5514], ["Si", 0.6665, 0.6671, 0.5519], ["Si", 0.8334, 0.0, 0.5507], ["Si", 0.6661, 0.167, 0.5506], ["Si", 0.8333, 0.5007, 0.5517], ["Si", 0.9995, 0.8325, 0.5516], ["Si", 0.0001, 0.334, 0.5507], ["C", 0.1667, 0.5, 0.537], ["C", 0.3333, 0.8333, 0.537], ["C", 0.1667, 1.0, 0.537], ["C", 0.3333, 0.3333, 0.537], ["C", 0.5, 0.6667, 0.537], ["C", 0.5, 0.1667, 0.537], ["C", 0.6667, 0.5, 0.537], ["C", 0.8333, 0.8333, 0.537], ["C", 0.6667, 1.0, 0.537], ["C", 0.8333, 0.3333, 0.537], ["C", 0.0, 0.6667, 0.537], ["C", 0.0, 0.1667, 0.537], ["Si", 0.1667, 0.5, 0.4951], ["Si", 0.3333, 0.8333, 0.4951], ["Si", 0.1667, 1.0, 0.4951], ["Si", 0.3333, 0.3333, 0.4951], ["Si", 0.5, 0.6667, 0.4951], ["Si", 0.5, 0.1667, 0.4951], ["Si", 0.6667, 0.5, 0.4951], ["Si", 0.8333, 0.8333, 0.4951], ["Si", 0.6667, 1.0, 0.4951], ["Si", 0.8333, 0.3333, 0.4951], ["Si", 0.0, 0.6667, 0.4951], ["Si", 0.0, 0.1667, 0.4951], ["C", 0.1667, 0.6667, 0.4811], ["C", 0.3333, 0.0, 0.4811], ["C", 0.1667, 0.1667, 0.4811], ["C", 0.3333, 0.5, 0.4811], ["C", 0.5, 0.8333, 0.4811], ["C", 0.5, 0.3333, 0.4811], ["C", 0.6667, 0.6667, 0.4811], ["C", 0.8333, 0.0, 0.4811], ["C", 0.6667, 0.1667, 0.4811], ["C", 0.8333, 0.5, 0.4811], ["C", 0.0, 0.8333, 0.4811], ["C", 0.0, 0.3333, 0.4811], ["Si", 0.1667, 0.6667, 0.4393], ["Si", 0.3333, 0.0, 0.4393], ["Si", 0.1667, 0.1667, 0.4393], ["Si", 0.3333, 0.5, 0.4393], ["Si", 0.5, 0.8333, 0.4393], ["Si", 0.5, 0.3333, 0.4393], ["Si", 0.6667, 0.6667, 0.4393], ["Si", 0.8333, 0.0, 0.4393], ["Si", 0.6667, 0.1667, 0.4393], ["Si", 0.8333, 0.5, 0.4393], ["Si", 0.0, 0.8333, 0.4393], ["Si", 0.0, 0.3333, 0.4393], ["C", 1.0, 0.5, 0.4255], ["C", 0.1667, 0.8333, 0.4255], ["C", 0.0, 0.0, 0.4255], ["C", 0.1667, 0.3333, 0.4255], ["C", 0.3333, 0.6667, 0.4255], ["C", 0.3333, 0.1667, 0.4255], ["C", 0.5, 0.5, 0.4255], ["C", 0.6667, 0.8333, 0.4255], ["C", 0.5, 1.0, 0.4255], ["C", 0.6667, 0.3333, 0.4255], ["C", 0.8333, 0.6667, 0.4255], ["C", 0.8333, 0.1667, 0.4255], ["Si", 1.0, 0.5, 0.3836], ["Si", 0.1667, 0.8333, 0.3836], ["Si", 0.0, 0.0, 0.3836], ["Si", 0.1667, 0.3333, 0.3836], ["Si", 0.3333, 0.6667, 0.3836], ["Si", 0.3333, 0.1667, 0.3836], ["Si", 0.5, 0.5, 0.3836], ["Si", 0.6667, 0.8333, 0.3836], ["Si", 0.5, 1.0, 0.3836], ["Si", 0.6667, 0.3333, 0.3836], ["Si", 0.8333, 0.6667, 0.3836], ["Si", 0.8333, 0.1667, 0.3836], ["C", 0.1667, 0.6667, 0.3696], ["C", 0.3333, 0.0, 0.3696], ["C", 0.1667, 0.1667, 0.3696], ["C", 0.3333, 0.5, 0.3696], ["C", 0.5, 0.8333, 0.3696], ["C", 0.5, 0.3333, 0.3696], ["C", 0.6667, 0.6667, 0.3696], ["C", 0.8333, 0.0, 0.3696], ["C", 0.6667, 0.1667, 0.3696], ["C", 0.8333, 0.5, 0.3696], ["C", 0.0, 0.8333, 0.3696], ["C", 0.0, 0.3333, 0.3696], ["H", 0.1667, 0.6667, 0.346], ["H", 0.3333, 0.0, 0.346], ["H", 0.1667, 0.1667, 0.346], ["H", 0.3333, 0.5, 0.346], ["H", 0.5, 0.8333, 0.346], ["H", 0.5, 0.3333, 0.346], ["H", 0.6667, 0.6667, 0.346], ["H", 0.8333, 0.0, 0.346], ["H", 0.6667, 0.1667, 0.346], ["H", 0.8333, 0.5, 0.346], ["H", 0.0, 0.8333, 0.346], ["H", 0.0, 0.3333, 0.346], ["Si", 0.0037, 0.4998, 0.9998], ["Si", 0.1724, 0.8406, 0.9976], ["Si", 0.0032, 0.0038, 0.0007], ["Si", 0.1678, 0.3311, 0.9995], ["Si", 0.3396, 0.6698, 0.9994], ["Si", 0.3372, 0.1684, 0.0001], ["Si", 0.5011, 0.4969, 0.9984], ["Si", 0.667, 0.8327, 0.9995], ["Si", 0.5053, 0.9975, 0.999], ["Si", 0.6674, 0.3312, 0.9989], ["Si", 0.8376, 0.6686, 0.9983], ["Si", 0.8379, 0.1661, 0.9989], ["C", 0.1704, 0.6695, 0.0125], ["C", 0.3389, 0.0004, 0.0135], ["C", 0.1693, 0.1676, 0.0146], ["C", 0.3345, 0.4992, 0.0127], ["C", 0.5021, 0.8326, 0.0145], ["C", 0.5026, 0.334, 0.0141], ["C", 0.6679, 0.6649, 0.0125], ["C", 0.8332, 0.9983, 0.014], ["C", 0.6697, 0.1645, 0.0129], ["C", 0.8352, 0.5001, 0.0132], ["C", 0.0026, 0.8346, 0.0131], ["C", 0.0019, 0.3322, 0.014], ["Si", 0.1679, 0.6681, 0.0548], ["Si", 0.3348, 0.0002, 0.0551], ["Si", 0.1676, 0.1674, 0.0557], ["Si", 0.3337, 0.4999, 0.055], ["Si", 0.5005, 0.8337, 0.0557], ["Si", 0.501, 0.3341, 0.0554], ["Si", 0.6673, 0.6664, 0.0548], ["Si", 0.8333, 1.0, 0.0555], ["Si", 0.6675, 0.1665, 0.055], ["Si", 0.8338, 0.5004, 0.055], ["Si", 0.0009, 0.8337, 0.0551], ["Si", 0.0004, 0.3332, 0.0554], ["C", 0.1667, 0.5, 0.0695], ["C", 0.3333, 0.8333, 0.0695], ["C", 0.1667, 1.0, 0.0695], ["C", 0.3333, 0.3333, 0.0695], ["C", 0.5, 0.6667, 0.0695], ["C", 0.5, 0.1667, 0.0695], ["C", 0.6667, 0.5, 0.0695], ["C", 0.8333, 0.8333, 0.0695], ["C", 0.6667, 1.0, 0.0695], ["C", 0.8333, 0.3333, 0.0695], ["C", 0.0, 0.6667, 0.0695], ["C", 0.0, 0.1667, 0.0695], ["Si", 0.1667, 0.5, 0.1114], ["Si", 0.3333, 0.8333, 0.1114], ["Si", 0.1667, 1.0, 0.1114], ["Si", 0.3333, 0.3333, 0.1114], ["Si", 0.5, 0.6667, 0.1114], ["Si", 0.5, 0.1667, 0.1114], ["Si", 0.6667, 0.5, 0.1114], ["Si", 0.8333, 0.8333, 0.1114], ["Si", 0.6667, 1.0, 0.1114], ["Si", 0.8333, 0.3333, 0.1114], ["Si", 0.0, 0.6667, 0.1114], ["Si", 0.0, 0.1667, 0.1114], ["C", 0.1667, 0.6667, 0.1254], ["C", 0.3333, 0.0, 0.1254], ["C", 0.1667, 0.1667, 0.1254], ["C", 0.3333, 0.5, 0.1254], ["C", 0.5, 0.8333, 0.1254], ["C", 0.5, 0.3333, 0.1254], ["C", 0.6667, 0.6667, 0.1254], ["C", 0.8333, 0.0, 0.1254], ["C", 0.6667, 0.1667, 0.1254], ["C", 0.8333, 0.5, 0.1254], ["C", 0.0, 0.8333, 0.1254], ["C", 0.0, 0.3333, 0.1254], ["Si", 0.1667, 0.6667, 0.1672], ["Si", 0.3333, 0.0, 0.1672], ["Si", 0.1667, 0.1667, 0.1672], ["Si", 0.3333, 0.5, 0.1672], ["Si", 0.5, 0.8333, 0.1672], ["Si", 0.5, 0.3333, 0.1672], ["Si", 0.6667, 0.6667, 0.1672], ["Si", 0.8333, 0.0, 0.1672], ["Si", 0.6667, 0.1667, 0.1672], ["Si", 0.8333, 0.5, 0.1672], ["Si", 0.0, 0.8333, 0.1672], ["Si", 0.0, 0.3333, 0.1672], ["C", 1.0, 0.5, 0.181], ["C", 0.1667, 0.8333, 0.181], ["C", 0.0, 0.0, 0.181], ["C", 0.1667, 0.3333, 0.181], ["C", 0.3333, 0.6667, 0.181], ["C", 0.3333, 0.1667, 0.181], ["C", 0.5, 0.5, 0.181], ["C", 0.6667, 0.8333, 0.181], ["C", 0.5, 1.0, 0.181], ["C", 0.6667, 0.3333, 0.181], ["C", 0.8333, 0.6667, 0.181], ["C", 0.8333, 0.1667, 0.181], ["Si", 1.0, 0.5, 0.2229], ["Si", 0.1667, 0.8333, 0.2229], ["Si", 0.0, 0.0, 0.2229], ["Si", 0.1667, 0.3333, 0.2229], ["Si", 0.3333, 0.6667, 0.2229], ["Si", 0.3333, 0.1667, 0.2229], ["Si", 0.5, 0.5, 0.2229], ["Si", 0.6667, 0.8333, 0.2229], ["Si", 0.5, 1.0, 0.2229], ["Si", 0.6667, 0.3333, 0.2229], ["Si", 0.8333, 0.6667, 0.2229], ["Si", 0.8333, 0.1667, 0.2229], ["C", 0.1667, 0.6667, 0.2369], ["C", 0.3333, 0.0, 0.2369], ["C", 0.1667, 0.1667, 0.2369], ["C", 0.3333, 0.5, 0.2369], ["C", 0.5, 0.8333, 0.2369], ["C", 0.5, 0.3333, 0.2369], ["C", 0.6667, 0.6667, 0.2369], ["C", 0.8333, 0.0, 0.2369], ["C", 0.6667, 0.1667, 0.2369], ["C", 0.8333, 0.5, 0.2369], ["C", 0.0, 0.8333, 0.2369], ["C", 0.0, 0.3333, 0.2369], ["H", 0.1667, 0.6667, 0.2605], ["H", 0.3333, 0.0, 0.2605], ["H", 0.1667, 0.1667, 0.2605], ["H", 0.3333, 0.5, 0.2605], ["H", 0.5, 0.8333, 0.2605], ["H", 0.5, 0.3333, 0.2605], ["H", 0.6667, 0.6667, 0.2605], ["H", 0.8333, 0.0, 0.2605], ["H", 0.6667, 0.1667, 0.2605], ["H", 0.8333, 0.5, 0.2605], ["H", 0.0, 0.8333, 0.2605], ["H", 0.0, 0.3333, 0.2605], ["Dy", 0.6235, 0.8542, 0.803], ["O", 0.8277, 0.6643, 0.6468], ["O", 0.9994, 0.3545, 0.8181], ["O", 0.1736, 0.8293, 0.6433], ["O", 0.0593, 0.7015, 0.8215], ["Dy", 0.0152, 0.6632, 0.6747], ["Dy", 0.2605, 0.9124, 0.8032], ["O", 0.8485, 0.6736, 0.962], ["O", 0.2698, 0.2281, 0.8342], ["O", 0.555, 0.1813, 0.8987], ["O", 0.5084, 0.9811, 0.962], ["O", 0.623, 0.4788, 0.9106], ["Ge", 0.4031, 0.2335, 0.81], ["O", 0.2681, 0.4144, 0.7859], ["O", 0.1063, 0.6084, 0.713], ["O", 0.0629, 0.8763, 0.6954], ["Ge", 0.6658, 0.0261, 0.6588], ["O", 0.7398, 0.2025, 0.8448], ["O", 0.7785, 0.8089, 0.8244], ["O", 0.1388, 0.8333, 0.7595], ["O", 0.0736, 0.9627, 0.8021], ["O", 0.8204, 0.0864, 0.7945], ["O", 0.6528, 0.3263, 0.6429], ["Ge", 0.4312, 0.821, 0.7437], ["O", 0.0572, 0.1605, 0.7557], ["Dy", 0.8518, 0.8622, 0.6808], ["O", 0.5976, 0.4818, 0.7277], ["O", 0.9853, 0.1328, 0.8554], ["O", 0.1585, 0.3232, 0.9628], ["O", 0.8828, 0.6017, 0.7567], ["O", 0.178, 0.3847, 0.6972], ["Dy", 0.0055, 0.8571, 0.9311], ["Dy", 0.4227, 0.7041, 0.8734], ["Dy", 0.9325, 0.3212, 0.6821], ["O", 0.7812, 0.8255, 0.732], ["Dy", 0.0648, 0.1618, 0.8071], ["O", 0.3023, 0.1524, 0.7043], ["Ge", 0.8103, 0.2378, 0.8085], ["O", 0.2143, 0.9676, 0.8971], ["O", 0.3631, 0.7903, 0.7816], ["Dy", 0.9588, 0.3303, 0.8697], ["O", 0.5039, 0.0052, 0.643], ["Dy", 0.7405, 0.3875, 0.7416], ["O", 0.6074, 0.9357, 0.7554], ["O", 0.34, 0.1709, 0.965], ["Dy", 0.8303, 0.4876, 0.9355], ["O", 0.6526, 0.8298, 0.9637], ["O", 0.445, 0.1107, 0.826], ["Dy", 0.14, 0.3969, 0.7436], ["Dy", 0.6378, 0.4686, 0.6747], ["Dy", 0.1658, 0.0393, 0.7415], ["O", 0.6663, 0.3256, 0.9636], ["Dy", 0.9036, 0.7435, 0.7984], ["O", 0.5327, 0.4179, 0.8063], ["Dy", 0.8251, 0.0669, 0.7378], ["O", 0.1055, 0.549, 0.7703], ["O", 0.9425, 0.0875, 0.695], ["O", 0.4293, 0.658, 0.7284], ["O", 0.0221, 0.3225, 0.9153], ["Dy", 0.3715, 0.5675, 0.676], ["O", 0.9038, 0.3022, 0.7316], ["Dy", 0.3185, 0.9893, 0.6781], ["Ge", 0.0644, 0.6549, 0.7474], ["Dy", 0.3787, 0.0524, 0.9328], ["O", 0.0069, 0.4957, 0.964], ["Dy", 0.178, 0.5603, 0.9287], ["O", 0.3172, 0.1491, 0.6436], ["O", 0.3762, 0.8183, 0.913], ["O", 0.0002, 0.4936, 0.644], ["O", 0.8212, 0.4266, 0.8864], ["O", 0.3562, 0.6815, 0.9628], ["Ge", 0.611, 0.657, 0.731], ["O", 0.5847, 0.6538, 0.7738], ["O", 0.3849, 0.5492, 0.9105], ["O", 0.1612, 0.5518, 0.8685], ["O", 0.1805, 0.864, 0.9619], ["O", 0.1653, 0.343, 0.642], ["O", 0.8234, 0.1693, 0.6413], ["O", 0.4291, 0.623, 0.8253], ["Ge", 0.4485, 0.4403, 0.9256], ["O", 0.9915, 0.0611, 0.913], ["Ge", 0.4486, 0.5193, 0.797], ["O", 0.9948, 0.0005, 0.6427], ["Dy", 0.175, 0.1366, 0.88], ["O", 0.6751, 0.8718, 0.6448], ["O", 0.8203, 0.4561, 0.6942], ["Dy", 0.1568, 0.182, 0.6726], ["O", 0.8501, 0.1627, 0.9626], ["O", 0.6245, 0.8479, 0.9064], ["O", 0.6044, 0.8947, 0.8497], ["O", 0.043, 0.6577, 0.9164], ["Dy", 0.8101, 0.9127, 0.8706], ["Dy", 0.1021, 0.7475, 0.8725], ["O", 0.3721, 0.8887, 0.7154], ["Ge", 0.6319, 0.3586, 0.8825], ["O", 0.34, 0.2687, 0.9108], ["Dy", 0.5205, 0.0341, 0.8613], ["O", 0.3382, 0.6804, 0.6428], ["O", 0.335, 0.1411, 0.7765], ["O", 0.4795, 0.4878, 0.644], ["O", 0.0041, 0.0186, 0.9649], ["O", 0.6142, 0.6659, 0.6895], ["O", 0.6917, 0.0885, 0.6942], ["Dy", 0.1901, 0.5843, 0.8156], ["O", 0.9363, 0.8138, 0.8827], ["Ge", 0.5194, 0.8321, 0.9392], ["Ge", 0.0022, 0.182, 0.9419], ["O", 0.4966, 0.4924, 0.9624], ["O", 0.7249, 0.2944, 0.7847], ["O", 0.3207, 0.828, 0.8464]]}, "definitions": "The barrier for holes is the channel's valence edge less the insulator's, and that for electrons is the insulator's conduction edge less the channel's. By our own rule, the glass's valence edge passes over one filled level for every 20 anions, which in oxides usually puts it 0.2 to 0.7 eV under the highest, and with nitrogen can put it further. Its conduction edge passes over up to as many empty levels that are spread over fewer than ten atoms.", "run_times": ["r²SCAN and HSE06 on the channel's crystal in our DFT code (8 atoms): 8 s on 16 vCPUs (Intel Xeon).", "melt, quench and vibrations of the glass with PET-MAD, 6 runs (106 atoms): 1,355 to 1,672 s each on 4 vCPUs (Intel Xeon).", "r²SCAN relaxation of the glass in our DFT code, 6 runs (106 atoms): 428 to 1,085 s each on 16 vCPUs (Intel Xeon).", "levels of the glass in our DFT code, once with HSE06 and twice with dielectric-dependent PBE0, 6 runs (106 atoms): 385 to 547 s each on 16 vCPUs (Intel Xeon).", "melt and quench of the insulator on the channel with PET-MAD, 10 runs (278 atoms): 793 to 1,710 s each on 16 vCPUs (AMD EPYC, Intel Xeon).", "r²SCAN relaxation of the stack in our DFT code, 10 runs (374 atoms): 296 to 803 s each on 16 vCPUs (Intel Xeon)."]}